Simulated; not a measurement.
{"formula": "BaPd2Al3", "space_group": "Cmcm", "property": "optical response and colour of a metal", "method": {"name": "r²SCAN", "program": "dft", "known_error": "In our tests on 21 metals, its reflectance near 633 nm missed the measured one by 4 percentage points in the median, but by 19 to 28 in copper, TiN and AuAl₂, and in an earlier test by 38 in VN."}, "notes": ["The spectrum is that of independent particles, without local fields or spin–orbit coupling. The free electrons' damping isn't calculated, but taken as 0.1 eV. The transitions between bands are smeared by 0.1 eV, and their lifetimes, which would smooth peaks and dips, are left out.", "A reflectance is a flat surface's at normal incidence, and the colour is that of its mirror reflection in daylight. They and ε are means over polarisations. The film is free-standing and has that mean ε, and the sunlight is AM1.5G. The sphere is far smaller than the wavelength, and a value for a range is a mean over photon energy.", "The lowest plasmon is taken as the first energy at which ε₁ rises through zero with an ε₂ under 2, or under 5 if that zero is sharp. The strongest peak of energy loss can lie far higher. Over 8 eV ε₁ often grazes zero, so the plasmon can be many eV wide, and another zero could have counted. Its energy hasn't been tested against measurement."], "structure": {"cell": {"a": 10.962, "b": 8.042, "c": 5.508}, "sites": [["Ba", "4c", 0, 0.1452, 0.25], ["Pd", "8e", 0.3056, 0, 0], ["Al", "4c", 0, 0.5746, 0.25], ["Al", "8g", 0.2021, 0.7748, 0.25]], "relaxed_in": "r²SCAN", "starting_structure": "a calculated one from the Open Quantum Materials Database"}, "values": {"unscreened_plasma_energy_of_free_electrons_eV": 3.31, "least_unscreened_plasma_energy_over_polarisations_eV": 2.88, "polarisation_of_plasmon_and_onset": "along c", "lowest_plasmon_eV": 11.43, "interband_onset_eV": null, "reflectance_percent": {"450 nm": 50, "550 nm": 51, "633 nm": 55, "650 nm": 55}, "permittivity_at_633_nm": {"ε1": -4.5, "ε2": 16}, "interband_ε2": {"0.5 eV": 64, "0.75 eV": 48, "1 eV": 35, "1.25 eV": 24, "1.5 eV": 21, "2 eV": 15, "3 eV": 11, "5 eV": 5.8}, "plasmonic_quality_−ε1/ε2_at_633_nm": 0.28, "colour_CIELAB": {"L*": 77, "a*": 2, "b*": 2, "C*": 3}, "sunlight_absorbed_by_an_opaque_piece_percent": 43, "daylight_through_a_10_nm_film_percent": 33, "width_of_hyperbolic_range_eV": 0.0, "absorption_of_a_small_sphere_in_water_um2_per_um3": {"400 to 700 nm": 20, "700 to 1350 nm": 6.5}, "mean_interband_ε2_from_800_to_2500_nm": 36}, "ground_state": {"method": "r²SCAN", "program": "dft", "energy_above_hull_meV_per_atom": 0, "magnetic_order": "none"}, "notes_on_the_results": {"notes": ["The free electrons' plasma energy is 3.31 eV (3.3 along a, 2.9 along b and 3.6 along c). The plasmon is given for light polarised along c, where the crystal conducts best. That polarisation's ε₁ first rises through zero at 1.45 eV, but with an ε₂ of 12 that is too damped to count as a plasmon. The lowest zero that is sharp, or has little loss, is the plasmon at 11.43 eV.", "For light polarised along c, the ε₂ of the transitions between bands is already over 1 at 0.3 eV, the lowest energy that is looked at, so no onset is given. A clear window, in which it stays under 1 just above the plasmon, is looked for only where the plasmon lies under 5 eV.", "At 633 nm, by axis, ε is −6.9 + 17i along a, −8.7 + 21i along b and 2.2 + 11i along c. Depending on the polarisation, it reflects 60% along a, 63% along b and 41% along c, a contrast of 23 points by the unrounded values.", "The absorption of a small sphere of it in water has no strong, clear peak between 0.5 and 5 eV, but rises to 84 μm² per μm³ by 5 eV. The sphere's plasmon needs ε₁ near −3.5 and a small ε₂.", "From 1.45 eV to 3.09 eV, ε₁ is negative for one polarisation and positive for another, and that is the widest of several such stretches. But to count as hyperbolic it has to be larger in size than ε₂ in both, and no such range is 0.05 eV wide. Within that stretch it comes nearest at 2.29 eV, where ε is −3.7 + 12i along a, −7.6 + 13i along b and 6.0 + 11i along c."]}, "run_times": {"this_property": ["r²SCAN single point with independent-particle optics (12 atoms, 240 k-points, 100 empty bands, k·p interpolation between the k-points): 44 min on 4 vCPUs (AMD EPYC)."]}}